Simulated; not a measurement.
{"formula": "Ca2Mn2O7", "space_group": "P-1", "property": "dielectric response", "method": {"name": "r²SCAN+U (U = 1.7 eV on Mn) finite displacements for the vibrations and the Born charges, by forces and Berry phases, and HSE06 perturbation theory for the electronic permittivity, at 0 K, in its magnetic order", "program": "dft", "known_error": "In our tests of this method on magnetic insulators in which HSE06 gave a value, most of them with a U, the electronic permittivity was typically 5% from the measured one (12 crystals, whose mean errors reached 10%), and the static one typically 7% (15, many measured at room temperature, whose mean errors reached 21%)."}, "notes": ["Perturbation theory here doesn't take r²SCAN with spin, so the electronic permittivity is HSE06's, on the same structure.", "The indices and the reflectance, at normal incidence, hold well below the gap and above the vibrations, and the polarisability is by Clausius and Mossotti's relation. A single permittivity is a mean over directions, and the single index and the reflectance follow from the mean electronic permittivity. The principal indices are listed lowest first, and the birefringence is their spread.", "Tensors have x along a and y in the plane of a and b, and a Born tensor is that of the atom at its site's listed position, with a row for each direction of the field. An element's sites are numbered in the structure's order.", "The listed frequencies are harmonic, at Γ and transverse, with each degenerate set given once. Stability away from Γ wasn't calculated.", "The remaining notes are on the crystal's structure and ground state.", "In our tests on oxides, the gap in r²SCAN with a U missed measured ones by 0.5 eV on average, and was about as often too wide as too narrow.", "r²SCAN+U can choose the wrong magnetic order, or give one to a crystal that really has none."], "caution": "The crystal's structure or ground state is in some doubt; see the notes after the results.", "values": {"static_permittivity": 12.8, "electronic_permittivity": 4.04, "ionic_permittivity": 8.76, "refractive_index": 2.01, "principal_refractive_indices": [1.925, 1.963, 2.136], "birefringence": 0.21, "reflectance_below_the_gap": 0.113, "electronic_polarisability_Å3_per_formula_unit": 16.8, "static_permittivity_tensor": [[13.5, 0.4, -0.7], [0.4, 12.0, 0.7], [-0.7, 0.7, 12.8]], "electronic_permittivity_tensor": [[4.27, -0.24, -0.28], [-0.24, 3.99, 0.17], [-0.28, 0.17, 3.87]], "born_charges_e": [{"site": "Ca1", "mean": 2.83, "tensor": [[2.68, 0.1, 0.2], [-0.25, 3.13, -0.05], [0.38, -0.03, 2.68]]}, {"site": "Ca2", "mean": 2.88, "tensor": [[2.86, 0.2, -0.04], [0.43, 2.73, 0.07], [-0.14, -0.25, 3.05]]}, {"site": "Mn1", "mean": 3.42, "tensor": [[4.5, -0.6, -0.45], [-0.95, 3.13, 0.14], [-1.19, 0.75, 2.64]]}, {"site": "Mn2", "mean": 3.61, "tensor": [[3.75, -0.49, -0.45], [-0.14, 3.71, 0.26], [0.14, -0.12, 3.35]]}, {"site": "O1", "mean": -1.77, "tensor": [[-2.29, 0.81, 0.67], [0.94, -0.98, -0.07], [0.61, -0.01, -2.03]]}, {"site": "O2", "mean": -1.82, "tensor": [[-1.42, -0.64, 0.96], [-0.43, -1.79, 0.63], [0.61, 0.82, -2.25]]}, {"site": "O3", "mean": -1.97, "tensor": [[-2.79, 0.99, -0.92], [0.95, -1.5, 0.46], [-0.96, 0.44, -1.63]]}, {"site": "O4", "mean": -1.58, "tensor": [[-1.15, -0.32, -0.56], [-0.38, -1.84, -0.79], [-0.55, -0.99, -1.76]]}, {"site": "O5", "mean": -1.95, "tensor": [[-1.61, -0.58, -0.35], [-0.92, -2.55, -0.73], [-0.34, -0.56, -1.7]]}, {"site": "O6", "mean": -1.7, "tensor": [[-1.87, -0.88, 0.41], [-0.53, -2.28, 0.7], [0.6, 0.64, -0.96]]}, {"site": "O7", "mean": -1.94, "tensor": [[-2.66, 1.42, 0.53], [1.28, -1.76, -0.6], [0.85, -0.69, -1.41]]}], "infrared_active_frequencies_cm-1": [51, 113, 139, 145, 172, 175, 190, 209, 226, 243, 255, 263, 297, 301, 330, 333, 349, 362, 381, 394, 426, 471, 501, 701, 759, 769, 796, 819, 843, 901], "permittivity_that_each_adds": [0.88, 0.22, 0.31, 0.62, 0.64, 1.43, 0.3, 0.19, 0.61, 0.29, 0.27, 0.39, 0.18, 0.1, 0.06, 0.05, 0.31, 0.1, 0.05, 0.07, 0.33, 0.0, 0.46, 0.17, 0.24, 0.09, 0.2, 0.03, 0.08, 0.08], "other_optical_frequencies_cm-1": [78, 86, 133, 139, 146, 152, 165, 180, 186, 207, 228, 236, 245, 266, 278, 286, 288, 321, 338, 350, 381, 394, 403, 435, 462, 560, 703, 747, 772, 824, 832, 862, 886], "highest_polar_longitudinal_frequency_cm-1": 951}, "structure": {"cell": {"a": 6.619, "b": 6.881, "c": 6.911, "alpha": 87.23, "beta": 63.37, "gamma": 84.01}, "sites": [["Ca", "2i", 0.2286, 0.4329, 0.23], ["Ca", "2i", 0.2464, 0.8479, 0.8325], ["Mn", "2i", 0.2284, 0.9355, 0.3568], ["Mn", "2i", 0.3034, 0.3406, 0.7352], ["O", "2i", 0.0384, 0.9121, 0.6318], ["O", "2i", 0.1463, 0.1951, 0.9372], ["O", "2i", 0.1619, 0.4459, 0.6029], ["O", "2i", 0.2447, 0.7753, 0.179], ["O", "2i", 0.3743, 0.5157, 0.8533], ["O", "2i", 0.3833, 0.1227, 0.2482], ["O", "2i", 0.4536, 0.7985, 0.4336]], "relaxed_in": "r²SCAN+U (U = 1.7 eV on Mn)", "starting_structure": "a guess, made by putting other elements into another crystal's structure, and relaxing or resizing it with learned potentials"}, "ground_state": {"method": "r²SCAN+U", "program": "dft", "energy_above_hull_meV_per_atom": 104, "magnetic_order": "antiferromagnetic", "kind_of_order_is_decided_in_this_method": false}, "notes_on_the_results": {"notes": ["Of the 8.76 that the ions add to the mean permittivity, 1.43 comes from the vibration at 175 cm⁻¹ (kinetic energy 45% Ca, 36% O and 19% Mn) and 0.88 from that at 51 cm⁻¹ (51% Ca, 38% O and 11% Mn). The polar vibrations' mean frequency, weighted by what each adds and taken over inverse squares, is 130 cm⁻¹.", "The lowest optical vibration's kinetic energy is 51% Ca, 38% O and 11% Mn, and the highest one's 69% O and 31% Mn.", "The structure's symmetry forbids piezoelectricity.", "For comparison, the crystal was relaxed again and calculated wholly in PBEsol, with a U of 3.9 eV on Mn. Its volume there is 0.7% smaller. Its gap on the k-mesh is then 1.43 eV. That gives a mean electronic permittivity of 4.91 and a static one of 14.7, with the lowest vibration at 42 cm⁻¹. That relaxation, and any run in PBEsol with phonons or Berry phases, count in this record's times, but not in its values.", "The remaining notes are on the crystal's structure and ground state.", "The magnetic order is undecided, since the lowest states are too close to rank with confidence.", "The gap depends on the order: in r²SCAN+U and on the same k-points, another state, with a net moment of 4.0 μB per formula unit, has a gap that is 0.38 eV narrower."]}, "run_times": {"this_property": ["r²SCAN+U finite-difference Γ-point phonons with their ground state (22 atoms, 4×4×4 k-mesh, spin-polarised): 25 min on 16 vCPUs (AMD EPYC).", "r²SCAN+U single point with Berry-phase polarisation, 67 runs (22 atoms, 5×5×5 k-mesh, spin-polarised): 29 to 62 s each on 16 vCPUs (AMD EPYC), summing to 46 min.", "HSE06 single point (22 atoms, 3×3×3 k-mesh, spin-polarised): 7.6 min on 16 vCPUs (AMD EPYC).", "HSE06 DFPT permittivity and Born charges with their ground state (22 atoms, 3×3×3 k-mesh, further k-points of its own for the field's response, spin-polarised): 8.8 min on 32 vCPUs (Intel Xeon).", "PBEsol+U single point, 4 runs (22 atoms, spin-polarised): from 16 s (3×3×3 k-mesh, light settings) to 43 s (36 k-points) on 4 vCPUs, summing to 2.1 min.", "PBEsol+U single point (22 atoms, 180 k-points, spin-polarised): 42 s on 16 vCPUs (AMD EPYC).", "PBEsol+U search for the lowest filling of the orbitals, 2 runs (22 atoms, 12 k-points, spin-polarised, light settings): 26 to 30 s each on 4 vCPUs (Intel Xeon).", "PBEsol+U relaxation (22 atoms, 36 k-points, spin-polarised, 6 steps): 25 s on 16 vCPUs (AMD EPYC).", "PBEsol+U single point with band energies, 2 runs (22 atoms, 180 k-points, spin-polarised): 59 s (bands at 67 k-points) and 69 s (bands at 125 k-points) on 16 vCPUs (AMD EPYC).", "PBEsol+U DFPT Γ-point phonons, permittivity and Born charges with their ground state (22 atoms, 120 k-points, further k-points of its own for the field's response, spin-polarised): 12 min on 16 vCPUs (AMD EPYC).", "Together these used 30 vCPU-hours."]}}